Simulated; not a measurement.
{"formula": "Sr3Al2PuO9", "space_group": "P-3m1", "property": "refractive index and optical absorption", "method": {"name": "r²SCAN by independent particles, moved to HSE06's gap, without excitons, local fields, phonons or spin–orbit coupling", "program": "dft", "known_error": "We have no test on magnets, and in our tests on 54 other crystals with direct gaps over 1.2 eV, it missed the refractive index measured below the gap by 3% on average."}, "notes": ["Spin–orbit coupling, which is left out, splits a partly filled f shell, and may change the gap and this spectrum markedly.", "The onsets share the error of HSE06's gap. We have no test on such magnets, and in our tests on four magnetic dioxides of actinides HSE06 missed the measured gap by 0.3 eV on average.", "The remaining notes are on the crystal's structure and ground state.", "A partly filled 5f shell has several states in r²SCAN, and a calculation can end in one that is up to 0.1 eV per atom above the lowest, with another gap and another ranking of the magnetic orders.", "r²SCAN puts the filled 5f levels of plutonium too high and the empty ones too low, so the real gap may be much wider than r²SCAN's, as it was by 1.5 to 2 eV in our tests of three dioxides.", "r²SCAN can choose the wrong magnetic order, or give one to a crystal that really has none."], "caution": "Some of these results are doubtful; see the notes after them.", "values": {"refractive_index_at_long_wavelengths": 2.09, "electronic_permittivity": 4.36, "refractive_index_at_589_nm": 2.21, "refractive_index_at_589_nm_by_polarisation": {"across c": 2.2, "along c": 2.21}, "birefringence_at_long_wavelengths": 0.022, "birefringence_at_589_nm": 0.027, "abbe_number": null, "onset_of_direct_absorption_at_1_per_μm_eV": 2.32, "onset_above_band_gap_eV": 0.19, "onset_of_direct_absorption_at_10_per_μm_eV": 3.52, "direct_absorption_at_589_nm_per_μm": 0, "efficiency_of_an_ideal_solar_cell_0.5_μm_thick_by_direct_absorption_percent": 11.3}, "structure": {"cell": {"a": 5.514, "c": 6.909}, "sites": [["Sr", "1a", 0, 0, 0], ["Sr", "2d", "1/3", "2/3", 0.3028], ["Al", "2d", "1/3", "2/3", 0.8576], ["Pu", "1b", 0, 0, 0.5], ["O", "3e", 0.5, 0, 0], ["O", "6i", 0.1724, 0.8276, 0.6763]], "relaxed_in": "r²SCAN", "starting_structure": "a calculated one from the Alexandria database"}, "ground_state": {"method": "r²SCAN", "program": "dft", "energy_above_hull_meV_per_atom": 51, "magnetic_order": "antiferromagnetic", "kind_of_order_is_decided_in_this_method": false}, "notes_on_the_results": {"notes": ["Every transition is moved up by 1.39 eV, which makes the least direct gap 2.18 eV, as in HSE06. The band gap in HSE06 is 2.13 eV, and without phonons nothing is absorbed between the two.", "The transition across r²SCAN's least direct gap is forbidden or nearly so: its Kane energy 2|p|²/m is under 0.01 eV. No transition at that point up to 3.0 eV higher has a mean Kane energy of 1 eV.", "The polarisations' onsets lie close together: their spread, from where one reaches 1 per μm to where all do, is 0.04 eV.", "Up to 9 eV, the mean ε₂, smoothed by 0.1 eV, has 5 peaks, of which the lowest in energy and the most prominent are 1.0 at 2.9 eV, 2.4 at 3.7 eV, 3.2 at 6.2 eV and 2.1 at 7.5 eV.", "The mean index rises by 0.0771 from 656 to 486 nm, for an Abbe number of 15.7, which doesn't count, since the crystal absorbs at or near those wavelengths.", "Sunlight (AM1.5G) offers 11.9 mA/cm² above the band gap of 2.13 eV, of which a film 500 nm thick on a mirror, with no reflection at its front, absorbs 6.7 by direct transitions. With only the radiative loss of a perfect absorber with that gap, a film's efficiency would be 11.3%. That is as uncertain as the absorption near the edge.", "The shift exceeds the gap that it corrects, so the strength of the absorption near the edge is uncertain. Where that absorption is strong, the index is uncertain too, even at long wavelengths. In a magnet one shift for all transitions is crude, and those within an ion's own shell, which colour many such crystals, are missing. With Pu, spin–orbit coupling could lower the edge by anything from almost nothing to about 1.2 eV, and no value from this spectrum is corrected for that. If p, d or f levels of Pu form a band edge, spin–orbit coupling mixes them, which can brighten a weak or forbidden transition, though not one that parity forbids. r²SCAN misplaces the f levels of Pu, so the transitions from or to them are unreliable.", "The order of its spins splits polarisations that the given structure makes alike, so the spread of the onsets is unsure, and the birefringence may owe something to that order.", "The remaining notes are on the crystal's structure and ground state.", "The ground state's moments on plutonium are the spins alone, without the orbital moments that spin–orbit coupling brings. The real moments on plutonium, and their order, may be quite different, or they may vanish.", "The magnetic order is undecided, since the lowest states are too close to rank with confidence.", "The gap depends on the order: in r²SCAN and on the same k-points, another state, with a net moment of 2.0 μB per formula unit, has a gap that is 0.19 eV narrower.", "The moments vanish in a run with spin–orbit coupling, so the magnetic order that is given may exist only without it."]}, "run_times": {"this_property": ["HSE06 single point with band energies, 2 runs (30 atoms, 30 k-points, bands at 5 k-points, spin-polarised): 19 to 49 min each on 16 vCPUs (Intel Xeon).", "PBEsol+U single point, 2 runs (30 atoms, 12 k-points, spin-polarised): 24 to 46 s each on 4 vCPUs (Intel Xeon).", "PBEsol+U search for the lowest filling of the orbitals (30 atoms, 12 k-points, spin-polarised, light settings): 6.4 min on 4 vCPUs (Intel Xeon).", "r²SCAN single point with independent-particle optics, 2 runs (30 atoms, 144 k-points, spin-polarised): 53 s (1 k-point for the optics, 92 empty bands) and 21 min (136 empty bands, k·p interpolation between the k-points) on 16 vCPUs (Intel Xeon).", "Together these used 25 vCPU-hours."]}}